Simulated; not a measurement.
{"formula": "BaNdCo2O5", "space_group": "P4/mmm", "property": "magnetic ordering temperature, exchange couplings and magnons", "method": {"name": "r²SCAN linear response, with a classical Monte Carlo", "program": "Our DFT code and UppASD 6.0.2", "known_error": "For each of ten metals of 3d elements in our tests, it gave too high an ordering temperature, by a factor of up to two, and for SrFeO₃ by four."}, "notes": ["The spins are turned slightly, with all the electrons free to relax, and the energy is mapped on E = −Σ J e·e over pairs of unit vectors, so a positive J favours parallel spins.", "The response is on a k-mesh of 1,000 points, with 102 empty bands and a smearing of 0.1 eV.", "The response leaves out the U with which the crystal was relaxed.", "The Curie–Weiss temperature is much rougher than an ordering temperature, and can have the wrong sign where couplings compete.", "A coupling's neighbours are the number of such pairs that an atom of its first site has, on average.", "The remaining notes are on the crystal's structure and ground state.", "A real form can lie above another if it is made at high pressure or temperature. DFT can also misrank two forms, as r²SCAN puts rutile above anatase, and hcp Co above bcc.", "Nd is calculated as trivalent, with its 4f electrons held in the core, so their moment and levels are left out. Its PAW file is pslibrary's, regenerated with an added f projector that was set by agreement with VASP.", "r²SCAN+U can choose the wrong magnetic order, or give one to a crystal that really has none.", "With a U, an order of the d orbitals can distort a crystal far more than it really does."], "caution": "Some of these results are doubtful; see the notes after them.", "values": {"neel_temperature_without_4f_moments_K": 175, "mean_field_temperature_without_4f_moments_K": 252, "curie_weiss_temperature_without_4f_moments_K": 61, "model_keeps_the_order": true, "magnon_bandwidth_meV": 71, "fastest_magnon_speed_km_per_s": 12, "slowest_magnon_speed_km_per_s": 6.2, "mean_spins_with_what_they_induce_μB": {"Co": 2.63}, "chief_couplings": [{"pair": "Co–Co", "distance_Å": 3.75, "neighbours": 1, "spins": "opposed", "J_meV": -4.7}, {"pair": "Co–Co", "distance_Å": 3.93, "neighbours": 1, "spins": "opposed", "J_meV": -19.4}, {"pair": "Co–Co", "distance_Å": 3.93, "neighbours": 4, "spins": "parallel", "J_meV": 7.9}, {"pair": "Co–Co", "distance_Å": 5.43, "neighbours": 4, "spins": "opposed", "J_meV": -0.49}, {"pair": "Co–Co", "distance_Å": 5.55, "neighbours": 2, "spins": "parallel", "J_meV": 7.8}, {"pair": "Co–Co", "distance_Å": 5.55, "neighbours": 2, "spins": "parallel", "J_meV": -4.1}, {"pair": "Co–Co", "distance_Å": 5.55, "neighbours": 4, "spins": "opposed", "J_meV": 0.4}, {"pair": "Co–Co", "distance_Å": 6.8, "neighbours": 4, "spins": "opposed", "J_meV": -0.8}, {"pair": "Co–Co", "distance_Å": 8.78, "neighbours": 4, "spins": "parallel", "J_meV": 0.9}, {"pair": "Co–Co", "distance_Å": 8.78, "neighbours": 4, "spins": "parallel", "J_meV": -0.8}, {"pair": "Co–Co", "distance_Å": 8.78, "neighbours": 4, "spins": "opposed", "J_meV": -0.2}]}, "structure": {"cell": {"a": 3.928, "c": 7.66}, "sites": [["Ba", "1a", 0, 0, 0], ["Nd", "1b", 0, 0, 0.5], ["Co", "2h", 0.5, 0.5, 0.2555], ["O", "1c", 0.5, 0.5, 0], ["O", "4i", 0, 0.5, 0.3037]], "relaxed_in": "r²SCAN+U (U = 2.3 eV on Co)", "starting_structure": "a measured one from the Crystallography Open Database"}, "ground_state": {"method": "r²SCAN+U", "program": "our DFT code", "energy_above_hull_meV_per_atom": 15, "magnetic_order_without_4f_moments": "antiferromagnetic"}, "notes_on_the_results": {"notes": ["An oxide or a halide without a gap is often a false metal, whose couplings can be far from the real crystal's.", "In this calculation it is a metal. The 4f spins of Nd are left out, since those electrons are held in the core. So these results are for the other spins alone. In the real crystal the 4f spins couple to those, which can change the order, its temperature and its magnons, most where the other spins' own couplings are weak.", "All of one atom's couplings add up to: Co +65.2 meV. In such a sum each counts as positive where it favours this order. The model fades them out between 7 and 14 Å, and each sum is of the faded ones, though the chief couplings are given whole. Pairs that the crystal's symmetry relates have different couplings in this order, which no Heisenberg model on a rigid lattice would give. The couplings are therefore averaged for all but the magnons, and then add up to: Co +65.2 meV. In the model, parallel spins lie 25 meV per spin above this order, with the structure held.", "In the model this order is stable against every small turn, so no spiral, canting or other order lies lower.", "The magnons are from linear spin-wave theory without anisotropy. The higher magnons would be broadened by the electrons' spin flips.", "The remaining notes are on the crystal's structure and ground state.", "The crystal's relaxation began in space group Pmmm with 9 atoms in the primitive cell, and ended within 0.03 Å of the higher symmetry of space group P4/mmm.", "Another structure of this formula, one from the Materials Project in space group Fmmm, lies 15 meV per atom below the crystal.", "The crystal comes out as a metal with its U, which suits insulators: a U favours moments, and an order of charges or orbitals that would open a gap can be missed."]}, "run_times": {"this_property": ["Our DFT code, r²SCAN single point (9 atoms, 144 k-points, spin-polarised, light settings): 55 s on 4 vCPUs (AMD EPYC).", "Our DFT code, r²SCAN single point with exchange couplings (9 atoms, 1,000 k-points, spin-polarised): 94 min on 16 vCPUs (AMD EPYC).", "UppASD, classical Heisenberg Monte Carlo temperature scan with the model's ground state and spin waves (2 spins and 186 couplings per cell, supercells of some thousands of spins): 28 s on 16 vCPUs (AMD EPYC).", "Together these used 25 vCPU-hours."]}}